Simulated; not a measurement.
{"formula": "Ti4Nb2C3P3", "space_group": "C2/c", "property": "electric field gradients and quadrupole couplings", "method": {"name": "r²SCAN", "program": "dft", "known_error": "In our tests on 74 crystals, 83 quadrupole couplings of various elements lay typically 10% from the measured ones, and within 25% four times in five, though small ones can be far off."}, "notes": ["The gradients are for atoms at rest. Vzz is the tensor's principal value of largest size. A coupling is the size of eQVzz/h, for the isotope's tabulated quadrupole moment Q (Stone, IAEA, INDC(NDS)-0833, 2021). A site's number counts its element's sites in the structure's order."], "structure": {"cell": {"a": 9.677, "b": 5.59, "c": 11.91, "beta": 105.72}, "sites": [["Ti", "8f", 0.1171, 0.0811, 0.1012], ["Ti", "8f", 0.2152, 0.0846, 0.3988], ["Nb", "8f", 0.0504, 0.4158, 0.898], ["C", "4c", 0.25, 0.25, 0], ["C", "8f", 0.085, 0.2454, 0.5], ["P", "4e", 0, 0.9255, 0.25], ["P", "8f", 0.1713, 0.4122, 0.2504]], "relaxed_in": "r²SCAN", "starting_structure": "a calculated one from the Open Quantum Materials Database"}, "values": {"sites": {"Ti1": {"Vzz_1e21_V_per_m2": -0.78, "asymmetry": 0.25, "isotope": "49Ti", "quadrupole_coupling_size_MHz": 4.64, "highest_NQR_line_MHz": 0.989}, "Ti2": {"Vzz_1e21_V_per_m2": -0.78, "asymmetry": 0.14, "isotope": "49Ti", "quadrupole_coupling_size_MHz": 4.67, "highest_NQR_line_MHz": 0.998}, "Nb": {"Vzz_1e21_V_per_m2": -0.61, "asymmetry": 0.7, "Vzz_axis": "at 67° to its shortest bond (to C)", "isotope": "93Nb", "quadrupole_coupling_size_MHz": 4.73, "highest_NQR_line_MHz": 0.756}, "C1": {"Vzz_1e21_V_per_m2": -0.54, "asymmetry": 0.66}, "C2": {"Vzz_1e21_V_per_m2": 0.36, "asymmetry": 0.45}, "P1": {"Vzz_1e21_V_per_m2": -2.22, "asymmetry": 0.18}, "P2": {"Vzz_1e21_V_per_m2": -2.23, "asymmetry": 0.18}}}, "ground_state": {"method": "r²SCAN", "program": "dft", "energy_above_hull_meV_per_atom": 0, "magnetic_order": "none"}, "notes_on_the_results": {"notes": ["By Löwdin's projections, Nb's d orbitals hold 4.14 electrons, and dxy + dx²−y² − (dxz + dyz)/2 − dz² is −0.01, with z along the axis of Vzz. These counts move charge from anions to cations, so they compare only between sites with like neighbours, and to about 0.03 electron. A positive imbalance makes Vzz more positive, but uneven p orbitals, which aren't counted, often outweigh it.", "At Ti1, Ti2, C1, C2, P1 and P2, a coarser mesh of k-points may change the gradient by up to a quarter, or by 0.04 × 10²¹ V/m² where it is small."]}, "run_times": {"this_property": ["r²SCAN single point with electric field gradients, 2 runs (24 atoms): 30 s (288 k-points) and 59 s (720 k-points) on 16 vCPUs (Intel Xeon).", "r²SCAN single point (24 atoms, 288 k-points): 56 s on 16 vCPUs (Intel Xeon).", "Together these used 39 vCPU-minutes."]}}